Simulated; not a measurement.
{"formula": "SrTb2S4", "space_group": "Pnma", "property": "lattice thermal conductivity", "of": {"temperature_K": 600}, "method": {"name": "the phonons' Boltzmann equation with three-phonon, four-phonon and isotope scattering, and wave-like tunnelling between branches, on forces from r²SCAN", "program": "Our DFT code, phono3py 4.13 and FourPhonon 1.3, with our own scripts for the force constants", "known_error": "In our test of r²SCAN near 300 K on 7 crystals with such strongly damped phonons, it was typically a factor of 1.4 from the measured value, and mostly too low."}, "notes": ["The crystal is taken as perfectly ordered, and any mixing of its elements on one kind of site, as in a solid solution, would usually lower the conductivity, and greatly if their masses differ widely.", "The conductivity is a mean over directions, for the perfect lattice as it is at 0 K, whether or not that survives to this temperature.", "The force constants were fitted to the forces in 50 randomly displaced supercells, with Born charges found by perturbation theory in our DFT code with r²SCAN.", "The strongest bonds set the cubic forces' share, which says little of a loosely held atom.", "The carriers' medians are weighted by the heat that each mode carries, and that of the free path needn't be the product of the other two. These medians follow whichever modes still carry the heat, so more scattering can raise them.", "The carriers' speed along a direction is only its part that way, and the figures that name no direction are of the mean.", "Branches are counted from the lowest at each wavevector.", "The phonons' mesh has 195 wavevectors, and a listed mode's share of the heat is that of all its equivalent wavevectors together. The modes nearest Γ also stand for the longer waves that the mesh misses, so their shares, and those of the lowest frequencies, depend on the mesh. The four-phonon rates are sampled at random, so the lifetime and share of a mode that is scattered mostly that way can be far off.", "Tunnelling between branches is in the conductivity, and is left out of the shares of the heat and of the medians.", "The 4f levels of Tb, which scatter phonons and hold heat in a real crystal, are left out.", "An element's sites are numbered in the order in which the structure lists them.", "Wavevectors q are in the reciprocal axes of the conventional cell.", "Our tests of these vibrations against measurement had no crystal with a partly filled 4f shell in the core.", "The remaining notes are on the crystal's structure and ground state.", "Tb is calculated as trivalent, with its 4f electrons held in the core, so their moment and levels are left out. Its PAW file is pslibrary's, regenerated with an added f projector that was set by agreement with VASP.", "The gap in r²SCAN is usually too narrow, but the 4f levels that are left out, above all Pr's and Tb's, can really lie inside a wide gap, and make the real one narrower still."], "caution": "Some of these results are doubtful; see the notes after them.", "structure": {"cell": {"a": 12.038, "b": 4.007, "c": 14.391}, "sites": [["Sr", "4c", 0.2428, 0.25, 0.1614], ["Tb", "4c", 0.0691, 0.25, 0.39], ["Tb", "4c", 0.0807, 0.25, 0.8988], ["S", "4c", 0.0852, 0.25, 0.579], ["S", "4c", 0.2922, 0.25, 0.8242], ["S", "4c", 0.3692, 0.25, 0.5268], ["S", "4c", 0.478, 0.25, 0.284]], "relaxed_in": "r²SCAN", "starting_structure": "a calculated one from the Materials Project"}, "values": {"conductivity_W_per_m_K": 1.1, "conductivity_by_axis_W_per_m_K": {"a": 0.67, "b": 1.7, "c": 0.96}, "isotopically_pure_conductivity_W_per_m_K": 1.1, "conductivity_in_100_nm_grains_W_per_m_K": 0.93, "conductivity_by_axis_within_one_100_nm_grain_W_per_m_K": {"a": 0.58, "b": 1.4, "c": 0.8}, "frequency_below_which_heat_is_carried_in_100_nm_grains_cm-1": {"50%": 49, "90%": 115}, "percent_of_heat_by_the_lowest_three_branches_in_100_nm_grains": 45, "lattice_thermal_diffusivity_mm2_per_s": 0.67, "isochoric_heat_capacity_MJ_per_m3_K": 1.64, "heat_carriers": {"median_free_path_nm": 14, "median_speed_km_per_s": 2.2, "median_lifetime_ps": 5.1, "percent_of_heat_capacity_that_carries_half_the_heat": 0.57}, "heat_carriers_along_the_best_direction": {"median_speed_km_per_s": 1.6, "median_lifetime_ps": 3.6, "percent_of_heat_capacity_that_carries_half_the_heat": 0.77}, "heat_carriers_along_the_worst_direction": {"median_speed_km_per_s": 1.5, "median_lifetime_ps": 6.2, "percent_of_heat_capacity_that_carries_half_the_heat": 0.34}, "frequency_below_which_heat_is_carried_cm-1": {"50%": 41, "90%": 106}, "percent_of_heat_by_frequency_cm-1": {"0 to 20": 9, "20 to 40": 41, "40 to 60": 20, "60 to 80": 13, "80 to 100": 6, "100 to 120": 4, "120 to 140": 2, "140 to 160": 1, "over 160": 4}, "percent_of_heat_by_branch": {"1": 16, "2": 23, "3": 14, "4": 6, "5": 4, "6": 7, "7 to 84": 31}, "modes_that_carry_the_most_heat": [{"branch": 3, "at": "q = (0, 1/13, 0)", "equivalent_wavevectors": 2, "frequency_cm-1": 32, "speed_km_per_s": 4.9, "lifetime_ps": 23, "percent_of_heat": 7.0}, {"branch": 2, "at": "q = (1/5, 1/13, 1/3)", "equivalent_wavevectors": 8, "frequency_cm-1": 30, "speed_km_per_s": 2.5, "lifetime_ps": 16, "percent_of_heat": 4.0}, {"branch": 2, "at": "q = (0, 1/13, 1/3)", "equivalent_wavevectors": 4, "frequency_cm-1": 27, "speed_km_per_s": 2.5, "lifetime_ps": 25, "percent_of_heat": 3.8}, {"branch": 4, "at": "q = (0, 0, 1/3)", "equivalent_wavevectors": 2, "frequency_cm-1": 38, "speed_km_per_s": 4.3, "lifetime_ps": 9.6, "percent_of_heat": 3.0}, {"branch": 6, "at": "q = (1/5, 1/13, 1/3)", "equivalent_wavevectors": 8, "frequency_cm-1": 52, "speed_km_per_s": 3.8, "lifetime_ps": 4.5, "percent_of_heat": 2.7}, {"branch": 3, "at": "q = (1/5, 1/13, 0)", "equivalent_wavevectors": 4, "frequency_cm-1": 38, "speed_km_per_s": 4.2, "lifetime_ps": 7.0, "percent_of_heat": 2.6}, {"branch": 6, "at": "q = (0, 1/13, 1/3)", "equivalent_wavevectors": 4, "frequency_cm-1": 49, "speed_km_per_s": 4.4, "lifetime_ps": 5.3, "percent_of_heat": 2.5}, {"branch": 1, "at": "q = (0, 1/13, 0)", "equivalent_wavevectors": 2, "frequency_cm-1": 16, "speed_km_per_s": 2.5, "lifetime_ps": 25, "percent_of_heat": 1.9}], "heat_capacity_weighted_anharmonic_linewidth_percent_of_frequency": 5.2, "cubic_forces_at_classical_thermal_displacements_percent_of_harmonic": 25, "four_phonon_percent_of_heat_carrying_phonons_scattering": 15, "tunnelling_percent_of_conductivity": 22}, "ground_state": {"method": "r²SCAN", "program": "our DFT code", "energy_above_hull_meV_per_atom": 0, "magnetic_order_without_4f_moments": "none"}, "notes_on_the_results": {"notes": ["The conductivity would be 16% higher without four-phonon scattering, and 1% lower in the relaxation-time approximation.", "Our own correction for the longest sound waves, which phono3py's mesh samples poorly, gives 14% of the conductivity.", "The grains' walls are taken to scatter every phonon. The conductivity in grains includes 0.24 W/(m K) of tunnelling, which was calculated again with the walls' scattering added to the modes' widths. The values by axis within one grain include tunnelling.", "Tunnelling isn't calculated again for the mean values without four-phonon scattering and with one isotope of each element, but is held at 0.24 W/(m K).", "By the fitted force constants, the lowest optical mode at Γ is 39 cm⁻¹, moving the atoms mostly along a, with 69% of its kinetic energy on Tb (44% on Tb1 and 25% on Tb2), 21% on S and 10% on Sr; and the lowest mode of the waves that double the cell, at q = (0, 0, 1/2), is 25 cm⁻¹, moving the atoms mostly along a, with 61% of its kinetic energy on Tb (33% on Tb1 and 28% on Tb2), 23% on S and 16% on Sr. Under 40 cm⁻¹ the fit can be off by tens of cm⁻¹, and can hide a weak instability. A mode can be low because its atoms are heavy, so these shares needn't show which atom is held most loosely.", "At 600 K its phonons are strongly damped. Heat then also shifts their frequencies, which is left out, and can change the value by a third or more.", "A separate calculation of its harmonic spectrum, by frozen waves, found no imaginary mode at its own wavevectors."]}, "run_times": {"this_property": ["Drawing of randomly displaced supercells: 2 s on 4 vCPUs (AMD EPYC).", "Our DFT code, r²SCAN single point, 54 runs: from 17 s (84 atoms, 4 k-points) to 91 s (140 atoms, 2×2×2 k-mesh) on 16 vCPUs (AMD EPYC), summing to 31 min.", "Our DFT code, r²SCAN DFPT permittivity and Born charges with their ground state (28 atoms, 24 k-points, 160-point k-mesh for the field's response in a reduced basis): 11 min on 16 vCPUs (AMD EPYC).", "phono3py and FourPhonon, phonon Boltzmann transport with three-phonon scattering and randomly sampled four-phonon processes, after a fit of force constants to given forces (28 atoms, 195 three-phonon q-points): 6.0 min on 16 vCPUs (AMD EPYC).", "Together these used 13 vCPU-hours."]}}